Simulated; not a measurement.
{"step": "cyclo[CCHCHCHCHCH]* + O* → cyclo[CCCHCHCHCH]* + OH*", "face": "Rh(111)", "about": "Part of a network of reactions for the thermal atomic layer deposition of Rh on itself. The slab was cut from the crystal at rev-vdW-DF2's lattice (a = 3.811 Å), and is 6.6 Å thick, with its lowest 50% of atoms held. In rev-vdW-DF2's tests of this slab with Cl, CO and an adatom, a finer k-mesh than the energies' moved an energy of adsorption by up to 0.01 eV (0.6%), a wider cell (where the site was the same) by 0.04 eV (2.1%), and more held layers by 0.06 eV (3.0%), where the percentages are of those energies' mean size. The clean slab has no moment in rev-vdW-DF2, but r²SCAN+rVV10 has a magnetic state that is 3 meV an atom lower, which isn't used.", "method": "Plane-wave PAW DFT in our DFT code. rev-vdW-DF2 made the structures and vibrations, from starts that learned potentials proposed, and r²SCAN+rVV10, optB88-vdW and RPBE are single points on those structures. optB88-vdW is close kin to rev-vdW-DF2, so their agreement shows little, and RPBE has no dispersion, so it binds large fragments too weakly. A star marks what is adsorbed. Each fragment is alone in its cell on a clean face, where a film that grows is crowded and rough. Energies are electronic, with no zero-point energy unless they say so. The slab is Rh64, with its lowest 32 atoms held, in a cell of 1.01 nm² by 25 Å, with a dipole correction. Its k-mesh is 2×2 shifted for structures and 3×3 shifted for energies, which are extrapolated from a Gaussian smearing of 0.2 eV. Each energy had a search for lower electronic states. rev-vdW-DF2's also tested for a magnet, and the other methods have spin only where it found one. Wavenumbers are with the slab held still, so by the reduced mass the stretch of a bond to one of its atoms is too low, by up to about half where that atom is much the lighter. Reactants and products are each at their lowest found, and apart, from runs that aren't among those timed here. Atoms count as bonded within 1.22 times the sum of their covalent radii plus 0.1 Å, and hollows of different stacking aren't told apart.", "search": "The learned potential PET-MAD began 18 scans and 40 guesses with the bonds half made, and refined the lowest, which it also tried at 24 other places. Another learned potential climbed from 32 copies of the lowest tops. DFT tried 3 of the lowest paths, and a lower one may exist. Moves between sites and conformers are taken to be faster than the step. One calculator jumped between all these structures, which is the likely cause of any warning on its trajectory's energy.", "known_errors": ["Against 15 barriers of small molecules on Ru, Rh, Ir and NiAl, derived from measurements (three are those of functionals that match molecular beams, one of them RPBE), the mean absolute error was 0.41 eV (46% of the mean size) in rev-vdW-DF2, 0.50 (55%) in r²SCAN+rVV10, 0.35 (39%) in optB88-vdW and 0.16 (18%) in RPBE. On average rev-vdW-DF2 put the 7 from the gas 0.56 eV (77%) too low, the 5 splittings on the surface 0.29 eV (31%) too low and the 3 recombinations 0.28 eV (22%) too high. In rev-vdW-DF2, 29 differences between them of over 0.2 eV (0.87 on average) were 58% off, and 86% had the right sign. So rev-vdW-DF2 missed our pass mark (0.2 eV and 25%, with differences under 50% off and 85% right in sign). RPBE met it. Trends between faces are barely tested. No measured case had a halogen, a precursor or a large ligand, or was on Mo or a silicide.", "A random 162 steps were searched again on PET-MAD alone, about three times as hard and from another seed. In rev-vdW-DF2 its top was over 0.1 eV lower (about 14% of a typical barrier) in 24, and that much higher in 11. Only 10 of the lower ones were converged saddles that lead to the products, and those were at most 0.5 eV lower.", "As a test of the program alone, VASP made r²SCAN+rVV10 single points on the same structures for 1099 steps of smaller fragments without spin. Its barriers differed from our DFT code's by a mean 0.004 eV (0.6% of their mean size), and by at most 0.03."], "outcome": "The top is a saddle that was converged on DFT's forces, with a negative curvature along its mode. DFT relaxations from its two sides gave the structures before and after it. Those could stop at 0.05 eV/Å, so either may be a shelf and no true minimum.", "top_above_the_reactants_eV": {"rev-vdW-DF2": 1.51, "r²SCAN+rVV10": 1.62, "optB88-vdW": 1.54, "RPBE": 1.56, "range": "0.11 eV, 7% of their mean size (0.11 eV without RPBE)"}, "reaction_energy_eV": {"rev-vdW-DF2": 0.67, "r²SCAN+rVV10": 0.75, "optB88-vdW": 0.54, "RPBE": 0.18, "range": "0.57 eV, 107% of their mean size (0.21 eV without RPBE)", "signs": "agree"}, "rates": {"about": "By transition-state theory, at kT/h over the highest in free energy of the top and the two sides, with no tunnelling, diffusion or count of equivalent paths. Where two fragments meet, a constant is per site, and is to be multiplied by both coverages. The adsorbate's atoms vibrate harmonically on a rigid slab, with imaginary modes and those under 50 cm⁻¹ raised to that, which understates the entropy of what is loosely bound.", "°C": [200, 300, 400], "forward": {"rev-vdW-DF2_zero_point_change_to_the_top_eV": -0.14, "rev-vdW-DF2_prefactor_over_the_top_at_300_°C_per_s": "9.6e+12", "log10_rate_constant_per_s": {"rev-vdW-DF2": [-1.7, 0.9, 2.8], "r²SCAN+rVV10": [-2.8, 0.0, 2.0], "optB88-vdW": [-2.0, 0.7, 2.6], "RPBE": [-2.2, 0.5, 2.4], "range": [1.1, 0.9, 0.8], "range_without_RPBE": [1.1, 0.9, 0.8]}}, "backward": {"rev-vdW-DF2_zero_point_change_to_the_top_eV": -0.13, "rev-vdW-DF2_prefactor_over_the_top_at_300_°C_per_s": "3.9e+11", "log10_rate_constant_per_s": {"rev-vdW-DF2": [4.0, 5.3, 6.2], "r²SCAN+rVV10": [3.8, 5.1, 6.1], "optB88-vdW": [2.4, 3.9, 5.0], "RPBE": [-1.7, 0.6, 2.2], "range": [5.7, 4.7, 4.0], "range_without_RPBE": [1.6, 1.4, 1.2]}}}, "in_rev-vdW-DF2": {"apart": {"cyclo[CCHCHCHCHCH]*": "C to 3 Rh; C to 1 Rh (×5)", "O*": "O to 3 Rh", "cyclo[CCCHCHCHCH]*": "C to 2 Rh (×2)", "OH*": "O to 3 Rh"}, "along_the_path": {"before": {"eV_against_the_top_on_the_structures_mesh": -1.45, "parting_C2–H3_Å": 1.09, "forming_H3–O12_Å": 2.34, "bonded": "C to 3 Rh; C to 1 Rh (×5); O to 3 Rh"}, "top": {"eV_against_the_top_on_the_structures_mesh": 0.0, "parting_C2–H3_Å": 1.58, "forming_H3–O12_Å": 1.09, "bonded": "C to 3 Rh; C to 1 Rh (×5); O to 2 Rh"}, "after": {"eV_against_the_top_on_the_structures_mesh": -0.58, "parting_C2–H3_Å": 3.21, "forming_H3–O12_Å": 0.98, "bonded": "C to 2 Rh (×2); C to 1 Rh (×4); O to 2 Rh"}}, "at_the_top": {"bonds_to_the_slab_Å": {"C1–Rh(s)": [2.01, 2.47, 2.48], "C2–Rh(s)": [2.05], "C4–Rh(s)": [2.4], "C6–Rh(s)": [2.18], "C8–Rh(s)": [2.24], "C10–Rh(s)": [2.13], "O12–Rh(s)": [2.07, 2.08]}, "own_bonds_Å": {"C1–C2": 1.41, "C2–C4": 1.43, "C4–C6": 1.45, "C6–C8": 1.46, "C1–C10": 1.46, "C8–C10": 1.43}, "bader_charge_e": -0.84, "bader_charges_e": {"C1": -0.16, "C2": -0.23, "C4": -0.06, "C6": -0.08, "C8": -0.07, "C10": -0.07, "O12": -0.91}, "work_function_eV": {"clean": 5.43, "with_it": 4.77}, "d_band_centre_of_the_bonded_atoms_when_clean_eV": -1.77, "largest_move_of_a_slab_atom_Å": 0.18, "wavenumbers_cm-1": "394i 108 150 165 265 267 308 373 401 447 477 531 557 637 721 754 795 848 876 892 929 953 985 1098 1104 1137 1252 1287 1304 1348 1377 1545 3019 3035 3044 3056", "structure_Å": "C1 0.00 0.00 1.75; C2 -1.17 -0.74 2.02; H3 -2.63 -0.14 2.03; C4 -1.08 -2.16 2.19; H5 -1.97 -2.73 2.49; C6 0.20 -2.82 2.19; H7 0.27 -3.80 2.69; C8 1.39 -1.97 2.24; H9 2.32 -2.41 2.59; C10 1.29 -0.54 2.18; H11 2.09 0.10 2.54; O12 -3.57 0.23 1.59; Rh(s) -1.32 -1.15 0.01; Rh(s) 1.50 -1.15 0.15; Rh(s) 0.05 1.23 0.16; Rh(s) 0.07 -3.47 0.11; Rh(s) -3.99 -1.11 0.06; Rh(s) -2.68 1.23 0.01"}}, "run_times": ["a search for a fragment's poses with the learned potential PET-MAD (75 atoms): 464 s on 16 vCPUs (AMD EPYC).", "a search for a step's saddles with the learned potential PET-MAD (76 atoms): 1,000 s on 16 vCPUs (AMD EPYC).", "rev-vdW-DF2 search for a saddle and its ends in our DFT code, with the learned potential PET-MAD choosing the steps (76 atoms): 1,019 s on 16 vCPUs (AMD EPYC).", "rev-vdW-DF2 relaxation of a slab in our DFT code (64 atoms): 27 s on 16 vCPUs (AMD EPYC).", "rev-vdW-DF2 single point on a slab in our DFT code, with a search for lower electronic states, 3 runs (64 to 76 atoms): 18 to 490 s each on 16 vCPUs (AMD EPYC).", "r²SCAN+rVV10 single point on a slab in our DFT code, with a search for lower electronic states, 2 runs (64 to 76 atoms): 101 to 145 s each on 16 vCPUs (AMD EPYC).", "optB88-vdW single point on a slab in our DFT code, with a search for lower electronic states, 2 runs (64 to 76 atoms): 40 to 93 s each on 16 vCPUs (AMD EPYC, Intel Xeon).", "RPBE single point on a slab in our DFT code, with a search for lower electronic states, 2 runs (64 to 76 atoms): 29 to 71 s each on 16 vCPUs (AMD EPYC).", "searches for saddles and their ends with a learned potential, and not DFT (76 atoms): 22 s on one shared H100.", "rev-vdW-DF2 force constants of an adsorbate by finite differences in our DFT code, 2 runs (76 atoms): 540 to 767 s each on 16 vCPUs (AMD EPYC)."]}